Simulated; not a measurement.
{"formula": "Cd3ZnO4", "space_group": "P-43m", "property": "Seebeck coefficient against doping and temperature", "of": {"carriers": "holes"}, "method": {"name": "Boltzmann equation at a constant relaxation time, on r²SCAN's bands with spin–orbit coupling", "program": "The DFT code and BoltzTraP2 26.3.1", "known_error": "In our tests on 18 doped crystals with gaps under 1 eV in r²SCAN, it missed 76 measured coefficients by 24 μV/K in the median, and nine in ten by under 100."}, "notes": ["BoltzTraP2 interpolated the bands from 82 k-points that symmetry leaves distinct, and misses further points near the edges by about 1 meV.", "The undoped values hang on the gap, and the coefficient above all on the assumption that electrons and holes have the same relaxation time.", "Each mass is that of one parabolic band with as many holes and the same conductivity or Seebeck coefficient. Those are of the holes alone, and count the undoped crystal's own among them.", "While one sign of carrier conducts, the coefficient depends on how the relaxation time changes with energy, and not on its length. The second set of values has scattering in proportion to the density of states, which in doped crystals missed measurements by more, nearly always falling short, and sometimes had the wrong sign.", "Doping only moves the Fermi level in the static crystal's bands, which is crude at 10²¹ per cm³. Phonon drag and polarons are left out, and whether the crystal can be so doped or so heated isn't calculated.", "The remaining notes are on the crystal's structure and ground state.", "The gap of an oxide of Zn, Cd, In or tetravalent Sn in r²SCAN is often half the real one."], "caution": "Some of these results are doubtful; see the notes after them.", "structure": {"cell": {"a": 4.935}, "sites": [["Cd", "3c", 0, 0.5, 0.5], ["Zn", "1a", 0, 0, 0], ["O", "4e", 0.2317, 0.2317, 0.2317]], "relaxed_in": "r²SCAN", "starting_structure": "a calculated one from the Alexandria database"}, "values": {"net_doping_per_cm3": [1e+18, 1e+19, 1e+20, 1e+21], "seebeck_coefficient_microvolt_per_K": {"300 K": [76, 470, 294, 122], "600 K": [-120, 0, 353, 195], "900 K": [-95, -71, 232, 235]}, "seebeck_coefficient_with_scattering_by_density_of_states_microvolt_per_K": {"300 K": [-317, -362, 137, 87], "600 K": [-92, -141, -264, 61], "900 K": [-62, -74, -152, -145]}, "conductivity_over_relaxation_time_1e18_per_ohm_m_s": {"300 K": [0.031, 0.13, 1.3, 14], "600 K": [0.82, 0.54, 1.4, 14], "900 K": [2.4, 2.0, 1.9, 14]}, "undoped_seebeck_coefficient_microvolt_per_K": {"300 K": -235, "600 K": -125, "900 K": -97}, "undoped_seebeck_coefficient_with_scattering_by_density_of_states_microvolt_per_K": {"300 K": -196, "600 K": -85, "900 K": -61}, "undoped_conductivity_over_relaxation_time_1e18_per_ohm_m_s": {"300 K": 0.078, "600 K": 0.89, "900 K": 2.4}, "undoped_carriers_of_each_sign_per_cm3": {"300 K": 2.1e+17, "600 K": 3.6e+18, "900 K": 1.3e+19}, "fermi_level_below_the_valence_band_top_eV": {"300 K": [-0.12, -0.06, 0.01, 0.1], "600 K": [-0.24, -0.18, -0.07, 0.07], "900 K": [-0.32, -0.29, -0.17, 0.03]}, "conductivity_mass_in_electron_masses": {"300 K": [2.2, 2.2, 2.2, 2.1], "600 K": [2.1, 2.1, 2.1, 2.1], "900 K": [2.1, 2.1, 2.1, 2.1]}, "seebeck_mass_in_electron_masses": {"300 K": [4.4, 4.4, 4.5, 4.6], "600 K": [4.6, 4.6, 4.6, 4.6], "900 K": [4.5, 4.5, 4.5, 4.4]}, "highest_power_factor_over_relaxation_time_1e10_W_per_m_K2_s": {"300 K": 20, "600 K": 52, "900 K": 75}, "doping_at_that_power_factor_per_cm3": {"300 K": 9e+20, "600 K": 1e+21, "900 K": 1e+21}, "seebeck_coefficient_at_that_power_factor_microvolt_per_K": {"300 K": 127, "600 K": 195, "900 K": 235}, "gap_of_these_bands_eV": 0.17}, "ground_state": {"method": "r²SCAN", "program": "dft", "energy_above_hull_meV_per_atom": 85, "magnetic_order": "none"}, "notes_on_the_results": {"notes": ["The undoped crystal's own electrons and holes change the coefficient by 10 μV/K or more up to 10¹⁹ per cm³ at 300 K, up to 10²⁰ at 600 K and up to 10²⁰ at 900 K, and the second set's often at heavier doping and lower temperature too. Those values, of which some even have their sign reversed, hang on the gap, and on giving electrons and holes the same relaxation time. r²SCAN usually makes a gap too narrow. HSE06 gives these bands a gap of 1.21 eV.", "The bands have a gap of 0.17 eV, against a gap of 0.20 eV without spin–orbit coupling.", "Within 0.3 eV of their top, the valence bands have maxima at Γ (one valley) and at Γ (one valley, shared by 2 bands, 0.04 eV lower).", "The highest power factor is sought among the dopings of 10¹⁷ to 10²¹ per cm³ that give the coefficient the carriers' own sign, and leave the Fermi level within 0.5 eV of the gap. At 600 and 900 K it is still rising at one of those limits.", "The remaining notes are on the crystal's structure and ground state.", "Another structure of this formula, one from Alexandria in space group Pmn2_1, lies 22 meV per atom below the crystal."]}, "run_times": {"this_property": ["r²SCAN+SOC single point with band energies, 2 runs (8 atoms, 256 k-points): 11 s (bands at 28 k-points) and 12 s (bands at 58 k-points) on 16 vCPUs (AMD EPYC).", "r²SCAN+SOC single point with band energies, 2 runs (8 atoms, 256 k-points, bands at 8 k-points): 18 to 20 s each on 4 vCPUs (AMD EPYC).", "BoltzTraP2, band interpolation and Boltzmann transport (8 atoms, 18 bands, 82 irreducible k-points): 18 s on 4 vCPUs (AMD EPYC).", "BoltzTraP2, band interpolation and search for valleys (8 atoms, 18 bands, 82 irreducible k-points): 13 s on 4 vCPUs (AMD EPYC).", "Together these used 11 vCPU-minutes."]}}